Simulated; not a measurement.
{"formula": "Cs2Cu3SnF12", "space_group": "P2_1/c", "property": "magnetic ground state among collinear orders", "method": {"name": "r²SCAN", "program": "dft", "known_error": "On insulators without a U in our tests, it told rightly whether a magnet has a net moment or is an antiferromagnet in 124 of 135, missed measured ordered moments by 0.4 μB on average, and gave an order to 9 of 22 that really have none. Its competing phases and elements may have used any of our builds. Put on one zero, their energies agreed within 0.13 meV per atom in nine of ten, but about one magnetic run in fifty ended in another state."}, "notes": ["The moments are spins alone, and a site's is that within a sphere whose radius is about 0.4 of its atom's shortest bond.", "A label such as Cu1 counts that element's sites, in the structure's order.", "The values with spin–orbit coupling rest on a further run, with no atom moved and the spins started along c. All the others leave it out."], "caution": "Some of these results are doubtful; see the notes after them.", "structure": {"cell": {"a": 7.956, "b": 7.073, "c": 12.257, "beta": 121.28}, "sites": [["Cs", "4e", 0.3251, 0.0013, 0.6093], ["Cu", "2a", 0, 0, 0], ["Cu", "4e", 0.0098, 0.2306, 0.2563], ["Sn", "2b", 0.5, 0, 0], ["F", "4e", 0.0263, 0.7086, 0.606], ["F", "4e", 0.0514, 0.5229, 0.8143], ["F", "4e", 0.082, 0.1771, 0.1343], ["F", "4e", 0.3336, 0.5421, 0.5738], ["F", "4e", 0.3316, 0.6667, 0.354], ["F", "4e", 0.3488, 0.2262, 0.9053]], "relaxed_in": "r²SCAN", "starting_structure": "a calculated one from the Materials Project"}, "values": {"magnetic_order": "antiferromagnetic", "kind_of_order_is_decided_in_this_method": true, "net_moment_μB_per_formula_unit": 0.0, "site_moments_μB": {"Cu1": [0.76, -0.76], "Cu2": [0.75, -0.75], "F3": [0.1, -0.1]}, "with_spin_orbit": {"sizes_of_spin_moments_μB": {"Cu": 0.75}}, "without_it_on_the_same_k_points": {"sizes_of_spin_moments_μB": {"Cu": 0.75}}, "list_of_orders": [{"order": "spins opposed in none of the Cu1–Cu2 pairs at 3.51 Å, all of the Cu2–Cu2 pairs at 3.53 Å, all of the Cu1–Cu2 pairs at 3.57 Å and none at 7.07 Å", "energy_meV_per_magnetic_atom": -31}, {"order": "the ground state's order (spins opposed in none of the Cu1–Cu2 pairs at 3.51 Å, all of the Cu2–Cu2 pairs at 3.53 Å, all of the Cu1–Cu2 pairs at 3.57 Å and all at 7.07 Å)", "energy_meV_per_magnetic_atom": -31}, {"order": "spins opposed in half of the Cu1–Cu2 pairs at 3.51 Å, half of the Cu2–Cu2 pairs at 3.53 Å, all of the Cu1–Cu2 pairs at 3.57 Å and none at 7.07 Å", "energy_meV_per_magnetic_atom": -29}, {"order": "spins opposed in all of the Cu1–Cu2 pairs at 3.51 Å, none of the Cu2–Cu2 pairs at 3.53 Å, all of the Cu1–Cu2 pairs at 3.57 Å and all at 7.07 Å", "energy_meV_per_magnetic_atom": -29}, {"order": "parallel spins", "energy_meV_per_magnetic_atom": 0}]}, "measured": ["The measured magnetic order is antiferromagnetic, in a coplanar 120° pattern with negative vector chirality, at 10 K, by neutron diffraction, on a powder (Matan et al., arXiv:1905.01454, 2019).", "A real order can be non-collinear, or repeat over a longer distance than any of the few arrangements that are calculated."], "ground_state": {"method": "r²SCAN", "program": "dft", "energy_above_hull_meV_per_atom": 0}, "notes_on_the_results": {"notes": ["By their coarse meshes of k-points, the list's energies can be several meV off.", "Spins are parallel out to 3.50 Å, and opposed in all of the Cu2–Cu2 pairs at 3.54 Å and in all of the Cu1–Cu2 pairs at 3.58 Å. The pairs that F bridges at over 140° are Cu–F–Cu at 3.58 Å (140°), all opposed.", "This is the lowest state found from 20 collinear starts. The list's distances and energies, per Cu, are from rougher runs with fewer k-points, on the structure relaxed from parallel spins. With the two compared states relaxed and with the full k-points, this state lies 33 meV per Cu below parallel spins. The list leaves out further states, from −29 up.", "By our own fit to the orders' energies, the Cu1–Cu2 pairs at 3.51 Å favour opposed spins, yet this order has them parallel. So a non-collinear order, which this search leaves out, is likely to be lower.", "Without a U, the gap in r²SCAN of a compound with moments on an open d shell can be several times too narrow."]}}